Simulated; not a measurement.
{"formula": "Sr3Ca7Ag4", "space_group": "C2/m", "property": "electric field gradients and quadrupole couplings", "method": {"name": "r²SCAN", "program": "dft", "known_error": "In our tests on 74 crystals, 83 quadrupole couplings of various elements lay typically 10% from the measured ones, and within 25% four times in five, though small ones can be far off."}, "notes": ["The gradients are for atoms at rest. Vzz is the tensor's principal value of largest size. A coupling is the size of eQVzz/h, for the isotope's tabulated quadrupole moment Q (Stone, IAEA, INDC(NDS)-0833, 2021). A site's number counts its element's sites in the structure's order."], "caution": "Some of these results are doubtful; see the notes after them.", "structure": {"cell": {"a": 20.526, "b": 4.26, "c": 13.252, "beta": 121.3}, "sites": [["Sr", "2a", 0, 0, 0], ["Sr", "4i", 0.3039, 0, 0.3029], ["Ca", "2c", 0, 0, 0.5], ["Ca", "4i", 0.1624, 0, 0.4055], ["Ca", "4i", 0.3174, 0, 0.9796], ["Ca", "4i", 0.5062, 0, 0.7417], ["Ag", "4i", 0.1314, 0, 0.818], ["Ag", "4i", 0.3585, 0, 0.7796]], "relaxed_in": "r²SCAN", "starting_structure": "a calculated one from the Alexandria database"}, "values": {"sites": {"Sr1": {"Vzz_1e21_V_per_m2": 2.25, "asymmetry": 0.76, "isotope": "87Sr", "quadrupole_coupling_size_MHz": 16.6, "highest_NQR_line_MHz": 2.63}, "Sr2": {"Vzz_1e21_V_per_m2": 2.12, "asymmetry": 0.45, "isotope": "87Sr", "quadrupole_coupling_size_MHz": 15.7, "highest_NQR_line_MHz": 2.57}, "Ca1": {"Vzz_1e21_V_per_m2": -1.0, "asymmetry": 0.45, "Vzz_axis": "at 18° to its shortest bond (to Ag)", "isotope": "43Ca", "quadrupole_coupling_size_MHz": 0.99, "highest_NQR_line_MHz": 0.208}, "Ca2": {"Vzz_1e21_V_per_m2": 1.78, "asymmetry": 0.6, "Vzz_axis": "at 83° to its shortest bond (to Ag)", "isotope": "43Ca", "quadrupole_coupling_size_MHz": 1.75, "highest_NQR_line_MHz": 0.361}, "Ca3": {"Vzz_1e21_V_per_m2": -0.65, "asymmetry": 1.0, "isotope": "43Ca", "quadrupole_coupling_size_MHz": 0.639, "highest_NQR_line_MHz": 0.122}, "Ca4": {"Vzz_1e21_V_per_m2": 1.41, "asymmetry": 0.11, "Vzz_axis": "at 72° to its shortest bond (to Ag)", "isotope": "43Ca", "quadrupole_coupling_size_MHz": 1.39, "highest_NQR_line_MHz": 0.298}, "Ag1": {"Vzz_1e21_V_per_m2": 3.76, "asymmetry": 0.77}, "Ag2": {"Vzz_1e21_V_per_m2": -4.26, "asymmetry": 0.01}}}, "ground_state": {"method": "r²SCAN", "program": "dft", "energy_above_hull_meV_per_atom": 51, "magnetic_order": "none"}, "notes_on_the_results": {"notes": ["At Ca1, a coarser mesh of k-points changes the gradient by 6%.", "At Sr1, Sr2, Ag1 and Ag2, a coarser mesh of k-points may change the gradient by up to a quarter, or by 0.04 × 10²¹ V/m² where it is small.", "Where the asymmetry is near 1, Vzz's sign and axis say little.", "The remaining notes are on the crystal's structure and ground state.", "The crystal's relaxation moved far from the starting structure."]}, "run_times": {"this_property": ["r²SCAN single point with electric field gradients, 2 runs (14 atoms): 19 s (192 k-points) and 27 s (400 k-points) on 16 vCPUs (AMD EPYC)."]}}